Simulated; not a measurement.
{"formula": "Y2O3", "space_group": "Ia-3", "property": "the gap in a hybrid whose share of exact exchange follows the crystal's screening", "method": {"name": "a dielectric-dependent hybrid, starting from the crystal as relaxed in r²SCAN", "program": "dft", "run_in": "DD-r²SCANH with spin–orbit coupling", "in_general": "DD-r²SCANH is r²SCAN with a share 1/ε∞ of exact exchange at every range. Elements beyond Ni bring spin–orbit coupling, except beside some lanthanides. Zero-point motion, narrowing wide gaps by up to 1 eV, is omitted. Allowing for both, over 39 solids (Riemelmoser et al., 2026, Nat. Commun. 17, 8323) its mean error was 0.1 eV for gaps under 4.5 eV and 0.4 above. HSE06 rivals it only below 2 eV. The DFT code gives the permittivity and the levels, and our own scripts find the band edges among them.", "caveats": ["This hybrid has no fitted number, but its authors chose r²SCAN as its base by agreement with measured band gaps, and this crystal may have been among those compared."]}, "notes": ["The DFT code calculated the crystal as relaxed in r²SCAN, with no atom moved, in the dielectric-dependent hybrid DD-r²SCANH, which here is r²SCAN with 26.7% exact exchange at every range.", "That share is the inverse of the electronic permittivity, which by perturbation theory in r²SCAN is 3.75."], "values": {"band_gap_by_DD-r²SCANH_in_eV": 6.81, "excess_of_the_least_direct_gap_over_the_band_gap_by_DD-r²SCANH_in_eV": 0.03, "electronic_permittivity_by_r²SCAN": 3.75}, "structure": {"cell": {"a": 10.61}, "sites": [["Y", "8a", 0, 0, 0], ["Y", "24d", 0.2825, 0, 0.25], ["O", "48e", 0.0983, 0.1408, 0.6299]], "relaxed_in": "r²SCAN", "starting_structure": "a measured one from the Crystallography Open Database"}, "notes_on_the_results": {"notes": ["Band gap in DD-r²SCANH, with spin–orbit coupling: 6.81 eV, indirect, from a point near k = (0.5, 0, 0) to Γ. At their nearest, the two edges' k-points lie 0.30 Å⁻¹ apart. The least direct gap is 6.84 eV, at Γ. Without the coupling the band gap is 6.82 eV. Here k is in the reciprocal axes of the conventional cell."]}, "run_times": {"this_calculation": ["r²SCAN DFPT permittivity and Born charges with their ground state (40 atoms, 3×3×3 k-mesh): 63 s on 16 vCPUs (AMD EPYC).", "r²SCAN-based global hybrid single point with band energies (40 atoms, 2×2×2 k-mesh, bands at 2 k-points): 83 s on 16 vCPUs (AMD EPYC).", "r²SCAN+SOC single point with band energies (40 atoms, 3×3×3 k-mesh, with a search for the band edges over many further k-points): 29 s on one H100 GPU.", "r²SCAN-based global hybrid+SOC single point with band energies (40 atoms, 2×2×2 k-mesh, bands at 2 k-points): 9.1 min on 32 vCPUs (Intel Xeon).", "Together these used 5.5 vCPU-hours and 29 s of an H100."]}}